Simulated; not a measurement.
{"formula": "La3Rh2", "space_group": "P-3m1", "property": "Bader charges", "method": {"name": "r²SCAN, with Bader's analysis of the density", "program": "our DFT code", "known_error": "In our tests on over 100 crystals, our DFT code's and VASP's mean charges of an element differed by 0.01 e in the median, and by about 0.3 e at most, in perchlorates, where our DFT code's match a calculation with all the electrons."}, "notes": ["Sites are numbered by element in the order of the structure's list, and are given only where an element's atoms differ by 0.05 e or more.", "A Bader charge is not an oxidation state: in a salt it's usually smaller, and in an alloy it also counts how the atoms share the space.", "Our own script averages the atoms' charges, and gives any maximum of the density on a bond between two like atoms of a non-metal or metalloid to those atoms.", "Electrons between the atoms, as in an electride, count as an atom's unless the density has a maximum there."], "structure": {"cell": {"a": 4.245, "c": 9.364}, "sites": [["La", "1a", 0, 0, 0], ["La", "2d", "1/3", "2/3", 0.3317], ["Rh", "2d", "1/3", "2/3", 0.8121]], "relaxed_in": "r²SCAN", "starting_structure": "a calculated one from the Alexandria database"}, "values": {"mean_charges_e": {"La": 1.1, "Rh": -1.65}, "charges_of_unlike_sites_e": {"La1": 1.34, "La2": 0.98}, "mean_basin_volumes_Å3": {"La": 28.2, "Rh": 30.8}}, "ground_state": {"method": "r²SCAN", "program": "our DFT code", "energy_above_hull_meV_per_atom": 40, "magnetic_order": "none"}, "notes_on_the_results": {"notes": ["The remaining notes are on the crystal's structure and ground state.", "Another structure of this formula, one from the Materials Project in space group R-3, lies 23 meV per atom below the crystal."]}, "run_times": {"this_property": ["Our DFT code, r²SCAN single point with Bader charges (5 atoms, 882 k-points): 21 s on 4 vCPUs (Intel Xeon)."]}}